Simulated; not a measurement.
{"formula": "EuPtIn4", "space_group": "Cmcm", "property": "Bader charges", "method": {"name": "r²SCAN, with Bader's analysis of the density", "program": "our DFT code", "known_error": "In our tests on over 100 crystals, our DFT code's and VASP's mean charges of an element differed by 0.01 e in the median, and by about 0.3 e at most, in perchlorates, where our DFT code's match a calculation with all the electrons."}, "notes": ["Sites are numbered by element in the order of the structure's list, and are given only where an element's atoms differ by 0.05 e or more.", "A Bader charge is not an oxidation state: in a salt it's usually smaller, and in an alloy it also counts how the atoms share the space.", "Our own script averages the atoms' charges, and gives any maximum of the density on a bond between two like atoms of a non-metal or metalloid to those atoms.", "Electrons between the atoms, as in an electride, count as an atom's unless the density has a maximum there.", "The values leave out spin–orbit coupling.", "The remaining notes are on the crystal's structure and ground state.", "r²SCAN puts Eu's filled 4f levels too high, which narrows the gap of a compound of divalent Eu or closes it, and its volume can be 5% too small.", "r²SCAN can choose the wrong magnetic order in a metal."], "structure": {"cell": {"a": 4.554, "b": 17, "c": 7.415}, "sites": [["Eu", "4c", 0, 0.3752, 0.25], ["Pt", "4c", 0, 0.7236, 0.25], ["In", "4a", 0, 0, 0], ["In", "4c", 0, 0.5661, 0.25], ["In", "8f", 0, 0.1835, 0.0475]], "relaxed_in": "r²SCAN", "starting_structure": "a calculated one from the Open Quantum Materials Database"}, "values": {"mean_charges_e": {"Eu": 1.28, "Pt": -1.46, "In": 0.04}, "charges_of_unlike_sites_e": {"In1": -0.31, "In2": -0.02, "In3": 0.25}, "mean_basin_volumes_Å3": {"Eu": 21.3, "Pt": 25.6, "In": 24.2}}, "ground_state": {"method": "r²SCAN", "program": "our DFT code", "energy_above_hull_meV_per_atom": 0, "magnetic_order": "antiferromagnetic"}, "notes_on_the_results": {"notes": ["The remaining notes are on the crystal's structure and ground state.", "Spin–orbit coupling takes the ground state's density of states at the Fermi level from 0.39 to 0.47 per eV per atom."]}, "run_times": {"this_property": ["Our DFT code, r²SCAN single point with Bader charges (24 atoms, 192 k-points, spin-polarised): 2.6 min on 16 vCPUs (AMD EPYC)."]}}